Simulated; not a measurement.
{"formula": "C2H2BrN3Zn", "space_group": "P2_1/c", "property": "Seebeck coefficient against doping and temperature", "of": {"carriers": "holes"}, "method": {"name": "Boltzmann equation at a constant relaxation time, on HSE06's bands with spin–orbit coupling, as our own script fitted them to its levels and r²SCAN's", "program": "The DFT code and BoltzTraP2 26.3.1", "known_error": "In our only tests with gaps over 1 eV in r²SCAN, on three oxides and TiCoSb, whose gaps reach 2.2 eV, it fell short of all 14 measured coefficients, typically by a third. Our checks add no k-points between the lines that a note describes, so a value can occasionally be off by several times what they show, above all where many bands cross near an edge, as in a supercell."}, "notes": ["Each mass is that of one parabolic band with as many holes and the same conductivity or Seebeck coefficient.", "The values without an axis are for grains of all orientations side by side. In so low a symmetry the axes are the conductivity's principal ones, which are found anew at each doping and temperature.", "While one sign of carrier conducts, the coefficient depends on how the relaxation time changes with energy, and not on its length. The second set of values has scattering in proportion to the density of states, which in doped crystals missed measurements by more, nearly always falling short, and sometimes had the wrong sign.", "Doping only moves the Fermi level in the static crystal's bands, which is crude at 10²¹ per cm³. Phonon drag and polarons are left out, and whether the crystal can be so doped or so heated isn't calculated.", "The remaining notes are on the crystal's structure and ground state.", "The gap in r²SCAN+rVV10 is typically 20 to 30% too narrow, by our tests."], "caution": "Some of these results are doubtful; see the notes after them.", "values": {"net_doping_per_cm3": [1e+18, 1e+19, 1e+20, 1e+21], "seebeck_coefficient_microvolt_per_K": {"300 K": [761, 563, 364, 166], "600 K": [803, 604, 406, 205], "900 K": [824, 626, 427, 227]}, "seebeck_coefficient_with_scattering_by_density_of_states_microvolt_per_K": {"300 K": [733, 535, 338, 148], "600 K": [800, 602, 403, 206], "900 K": [830, 631, 433, 234]}, "seebeck_coefficient_by_axis_microvolt_per_K": {"best conducting": {"300 K": [757, 559, 361, 164], "600 K": [801, 602, 404, 203], "900 K": [821, 623, 424, 223]}, "second": {"300 K": [766, 568, 369, 168], "600 K": [804, 606, 407, 206], "900 K": [826, 628, 429, 229]}, "third": {"300 K": [762, 563, 365, 166], "600 K": [806, 608, 409, 209], "900 K": [831, 632, 434, 234]}}, "conductivity_over_relaxation_time_1e18_per_ohm_m_s": {"300 K": [0.0021, 0.02, 0.2, 1.7], "600 K": [0.0011, 0.011, 0.11, 1.0], "900 K": [0.0008, 0.008, 0.08, 0.74]}, "conductivity_over_relaxation_time_by_axis_1e18_per_ohm_m_s": {"best conducting": {"300 K": [0.0031, 0.031, 0.3, 2.6], "600 K": [0.0017, 0.017, 0.17, 1.5], "900 K": [0.0012, 0.012, 0.12, 1.1]}, "second": {"300 K": [0.0021, 0.021, 0.21, 1.9], "600 K": [0.0012, 0.012, 0.12, 1.1], "900 K": [0.00086, 0.0086, 0.085, 0.79]}, "third": {"300 K": [0.00094, 0.0094, 0.092, 0.8], "600 K": [0.00053, 0.0053, 0.053, 0.48], "900 K": [0.00038, 0.0038, 0.038, 0.35]}}, "fermi_level_below_the_valence_band_top_eV": {"300 K": [-0.18, -0.12, -0.06, 0.0], "600 K": [-0.42, -0.3, -0.18, -0.05], "900 K": [-0.66, -0.48, -0.3, -0.11]}, "conductivity_mass_in_electron_masses": {"300 K": [14, 14, 14, 16], "600 K": [25, 25, 25, 27], "900 K": [35, 35, 35, 38]}, "seebeck_mass_in_electron_masses": {"300 K": [7.9, 7.9, 7.9, 7.1], "600 K": [5.5, 5.5, 5.4, 5.0], "900 K": [4.3, 4.3, 4.3, 4.0]}, "highest_power_factor_over_relaxation_time_1e10_W_per_m_K2_s": {"300 K": 4.9, "600 K": 4.3, "900 K": 3.8}, "doping_at_that_power_factor_per_cm3": {"300 K": 7e+20, "600 K": 1e+21, "900 K": 1e+21}, "seebeck_coefficient_at_that_power_factor_microvolt_per_K": {"300 K": 196, "600 K": 205, "900 K": 227}, "gap_of_these_bands_eV": 5.74}, "structure": {"cell": {"a": 6.256, "b": 9.613, "c": 9.727, "beta": 115.69}, "sites": [["Zn", "4e", 0.2287, 0.0739, 0.1806], ["C", "4e", 0.0402, 0.6793, 0.7732], ["C", "4e", 0.2364, 0.2506, 0.4336], ["N", "4e", 0.0419, 0.5974, 0.6647], ["N", "4e", 0.1309, 0.2239, 0.2834], ["N", "4e", 0.137, 0.1428, 0.9691], ["H", "4e", 0.1589, 0.6667, 0.8928], ["H", "4e", 0.3814, 0.1912, 0.5164], ["Br", "4e", 0.3588, 0.5495, 0.181]], "relaxed_in": "r²SCAN+rVV10", "starting_structure": "a measured one from the Crystallography Open Database"}, "ground_state": {"method": "r²SCAN+rVV10", "program": "dft", "energy_above_hull_meV_per_atom": 115, "magnetic_order": "none"}, "notes_on_the_results": {"notes": ["The holes are so heavy that they may hop rather than move in bands, which the calculation assumes.", "The bands are r²SCAN's, corrected by a fit to HSE06's own levels at 36 k-points. Near the edges the fit misses a point that is left out of it by about 2 meV, on average.", "The bands have a gap of 5.74 eV, against a gap of 4.78 eV in r²SCAN with spin–orbit coupling.", "Within 0.3 eV of their top, the valence bands have maxima at the zone-boundary point k = (0.5, 0, 0) (one valley), at Γ (one valley, 0.01 eV lower), at Γ (one valley, 0.03 eV lower), at a point near k = (0.17, 0, −0.04) (2 valleys, 0.11 eV lower) and further off at other points. Here k is in the reciprocal axes of the conventional cell. Valleys with a barrier of under 15 meV between them count as one. Where two bands cross, the interpolation can make the crossing look like a valley.", "The sums count the calculated bands' states within 1.2 eV of the band edges, with BoltzTraP2's limit on the Fermi function's argument (fd._FD_XMAX) set to 60. For the second set, our script finds the mean squared velocity at each energy in bins of 0.005 meV, on up to eight randomly shifted k-meshes.", "BoltzTraP2 interpolated the bands from 403 k-points that symmetry leaves distinct, and misses further points near the edges by about 3 meV. The crystal's lattice planes lie up to 9.6 Å apart, so each k-point near a band edge was put on a line of 12 across the zone, at right angles to those planes. As a check, the sums were repeated with lines of half as many, and with a Fourier series that is smoother from one line to the next, each time with other random shifts. That changes the given tables of Seebeck coefficients and conductivities by 4% or less, with a coefficient's size taken as at least 86 μV/K and at most 500.", "The highest power factor is sought among the dopings of 10¹⁷ to 10²¹ per cm³ that give the coefficient the carriers' own sign, and leave the Fermi level within 0.5 eV of the gap. At 600 and 900 K it is still rising at one of those limits."]}, "run_times": {"this_property": ["r²SCAN single point (36 atoms, 20 k-points): 20 s on 4 vCPUs (AMD EPYC).", "r²SCAN single point (36 atoms, 72 k-points): 12 s on 16 vCPUs (AMD EPYC).", "r²SCAN single point with band energies, 3 runs (36 atoms, 20 k-points): from 9 s (bands at 21 k-points) to 20 s (bands at 72 k-points) on 16 vCPUs (AMD EPYC), summing to 40 s.", "r²SCAN+SOC single point with band energies, 6 runs (36 atoms, 20 k-points): from 20 s (bands at 6 k-points) to 1.8 min (bands at 43 k-points) on 16 vCPUs, summing to 5.4 min.", "Gaussian-process model of a hybrid's correction to the bands, 3 runs: 1 to 2 s each on 4 vCPUs (AMD EPYC), summing to 4 s.", "HSE06+SOC single point with band energies, 4 runs (36 atoms, 12 k-points, light settings): from 57 s to 2.3 min (both of those: bands at 9 k-points) on 32 vCPUs, summing to 5.9 min.", "r²SCAN+SOC single point with band energies, 4 runs (36 atoms, 20 k-points): from 76 s (bands at 78 k-points) to 3.4 min (bands at 77 k-points) on 16 vCPUs (Intel Xeon), summing to 8.2 min.", "BoltzTraP2, band interpolation and Boltzmann transport, 3 runs (36 atoms, 22 bands): from 14 s to 20 s (both of those: 403 irreducible k-points) on 4 vCPUs (AMD EPYC), summing to 51 s.", "BoltzTraP2, band interpolation and search for valleys (36 atoms, 22 bands, 100 irreducible k-points): 3 s on 4 vCPUs (AMD EPYC).", "Together these used 7.1 vCPU-hours."]}}